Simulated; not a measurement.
{"material": "amorphous Hf₆₃Si₃₇ oxide", "family": "amorphous high-κ oxides", "design": {"base": "Hf", "second": "Si", "second_percent": 37, "third": null, "third_percent": 0, "fourth": null, "fourth_percent": 0, "nitrogen": 0}, "nominal_atomic_percent": {"Hf": 21.0, "O": 66.67, "Si": 12.33}, "method": "One cell of this glass, which learned potentials quenched from the melt and DFT then relaxed. One cell's values scatter about the glass's. Springs kept the hot anions from pairing. So fast a quench leaves more disorder than a real glass has, and the composition may really crystallise or unmix. VASP then calculated the cells in r²SCAN+rVV10 at one k-point, without spin. A cell counts as relaxed if no force is over 0.15 eV/Å. A learned potential proposes how the ions follow a strain or a field, and directions in which it slides are pinned. That can leave one cell's modulus a fifth too high. The moduli are Voigt's averages, an upper bound. Neighbours are counted within 1.32 times the cation's usual distance to its three nearest anions, and their means are over the cations. The mean bond length averages each kind of bond's median. The formation energy is from the elements' crystals and molecules, whose runs had their own cutoff and k-meshes, with no correction. The electrons' responses are plain r²SCAN's. The spectrum is of independent electrons on a finer mesh, with the empty bands raised by HSE06's shift. Tauc's line is fitted where α is 30,000 to 200,000 per cm, and no gap is given where it ends well below the cells' lowest transitions. The index is at 633 nm, from ε∞ in a finite field, with that spectrum's dispersion.", "check_against_measurements": {"summary": "Against measurements on dense films and bulk glasses of oxides and oxynitrides, this method's mean error, and its root-mean-square error in a change, were: density 1% low and 5% (45 cases); Young's modulus 18% low and 21% (29 cases); index 1% high and 3% (34 cases); dielectric constant κ 3% low and 37% (76 cases); Tauc gap 13% low and 23% (31 cases, and 1 with no value). Over amorphous materials of all sorts, they were 1% high and 2% for 50 bond lengths, and 1% high and 13% for 53 coordination numbers. No formation energy or thermal conductivity was compared.", "properties": {"density": {"bar": "met", "least_change_taken_as_resolved": "12%"}, "Young's modulus": {"bar": "missed, with an error in a change of 21% (23% among films), against a bar of 11% and 64% for predicting no change", "least_change_taken_as_resolved": "26%"}, "refractive index": {"bar": "missed, with an error in a change of 4.1% among films, against a bar of 3.5% and 19% for predicting no change", "least_change_taken_as_resolved": "7%"}, "dielectric constant κ": {"bar": "missed, with an error in a change of 37% (45% among films), against a bar of 15% and 90% for predicting no change", "least_change_taken_as_resolved": "57%"}, "Tauc gap": {"bar": "missed, with an error in a change of 23%, against a bar of 9% and 39% for predicting no change", "least_change_taken_as_resolved": "26%"}, "mean bond length": {"bar": "missed, with an error in a change of 2.7% among films, against a bar of 2% and 22% for predicting no change", "least_change_taken_as_resolved": "4%"}, "mean coordination number": {"bar": "missed, with an error in a change of 13% (15% among films), against a bar of 10% and 69% for predicting no change", "least_change_taken_as_resolved": "17%"}}}, "atoms_in_the_cell": {"Hf": 21, "O": 68, "Si": 13}, "density_g_per_cm3": 6.785, "youngs_modulus_gpa": 105.513, "mean_coordination": 5.265, "mean_bond_length_angstrom": 1.964, "formation_energy_ev_per_atom": -3.403, "bulk_modulus_gpa": 69.33, "shear_modulus_gpa": 42.329, "failures": [], "structure_from_the_learned_potential": {"cubic_cell_side_angstrom": 10.858, "positions_angstrom": {"Hf": [[0.261, 8.711, 6.089], [6.037, 3.113, 9.693], [2.86, 3.352, 7.308], [7.771, 6.247, 8.244], [4.535, 6.391, 3.179], [9.972, 9.989, 1.414], [3.853, 3.097, 2.358], [7.38, 1.177, 1.813], [6.299, 0.534, 6.941], [6.868, 9.5, 9.657], [0.409, 4.972, 5.454], [5.974, 8.313, 6.0], [4.834, 0.593, 3.932], [9.311, 0.454, 4.677], [10.045, 7.128, 0.66], [2.209, 8.956, 2.538], [6.541, 8.81, 2.025], [0.268, 1.37, 7.558], [4.129, 6.109, 6.936], [0.155, 4.598, 9.567], [1.72, 0.672, 4.57]], "O": [[5.622, 0.507, 9.233], [3.812, 4.931, 8.639], [7.748, 4.304, 2.899], [9.853, 8.581, 7.681], [8.529, 8.406, 1.516], [5.522, 1.936, 5.446], [7.14, 2.391, 7.918], [3.131, 0.468, 10.461], [1.971, 4.693, 10.301], [0.236, 8.478, 2.086], [2.771, 8.524, 0.665], [6.261, 10.579, 2.921], [9.571, 2.149, 9.011], [9.108, 4.484, 7.919], [0.795, 1.709, 10.332], [3.932, 8.178, 6.618], [0.123, 1.312, 3.801], [3.471, 10.544, 7.966], [0.229, 10.676, 8.7], [0.015, 6.799, 5.593], [8.505, 10.413, 9.05], [4.977, 4.235, 3.83], [10.246, 6.348, 9.642], [3.718, 8.139, 9.103], [6.831, 4.814, 9.272], [1.18, 4.712, 3.712], [1.651, 8.63, 7.516], [7.894, 7.278, 6.165], [8.147, 2.028, 3.831], [4.468, 3.745, 0.089], [1.472, 9.462, 4.524], [3.163, 10.647, 3.214], [3.26, 2.108, 4.03], [3.186, 5.042, 2.13], [9.472, 9.031, 4.799], [8.639, 5.83, 1.047], [5.442, 8.585, 0.161], [0.077, 0.042, 6.036], [10.189, 8.992, 10.432], [1.145, 10.699, 1.347], [6.411, 6.538, 2.306], [7.697, 7.701, 9.497], [4.567, 8.307, 2.715], [8.807, 10.71, 2.849], [0.918, 3.461, 7.948], [9.501, 2.143, 6.587], [5.475, 1.953, 2.387], [8.746, 6.59, 3.645], [9.621, 4.093, 4.868], [2.398, 2.194, 1.431], [6.994, 8.444, 4.176], [9.394, 1.095, 0.749], [0.668, 5.972, 1.405], [2.03, 1.722, 6.437], [2.406, 7.008, 3.27], [7.115, 3.971, 5.411], [7.135, 10.398, 0.644], [4.665, 4.113, 6.441], [5.915, 6.683, 7.533], [5.226, 10.267, 5.538], [3.989, 2.226, 8.603], [2.302, 5.115, 6.392], [7.098, 2.427, 0.237], [10.069, 3.654, 0.129], [4.959, 6.594, 5.095], [6.272, 9.442, 7.674], [4.102, 6.328, 0.023], [7.869, 0.141, 6.034]], "Si": [[9.9, 9.587, 8.923], [1.87, 1.017, 0.509], [8.237, 3.597, 4.265], [7.895, 5.84, 2.441], [4.007, 0.676, 9.141], [5.556, 3.571, 5.204], [3.981, 7.932, 10.697], [8.689, 2.908, 7.78], [10.077, 2.108, 10.599], [3.554, 4.935, 10.273], [1.712, 5.69, 2.556], [8.423, 7.792, 4.687], [3.153, 8.95, 7.823]]}}, "structure_relaxed_by_dft": {"cubic_cell_side_angstrom": 10.837, "positions_angstrom": {"Hf": [[0.268, 8.654, 6.077], [6.013, 3.125, 9.666], [2.9, 3.368, 7.265], [7.79, 6.263, 8.23], [4.511, 6.38, 3.196], [9.928, 9.982, 1.394], [3.83, 3.095, 2.366], [7.366, 1.189, 1.822], [6.287, 0.53, 6.929], [6.86, 9.5, 9.646], [0.405, 4.881, 5.591], [5.967, 8.307, 5.984], [4.822, 0.587, 3.915], [9.298, 0.431, 4.673], [10.021, 7.11, 0.67], [2.2, 8.936, 2.536], [6.541, 8.784, 2.029], [0.269, 1.371, 7.521], [4.137, 6.131, 6.958], [0.101, 4.596, 9.438], [1.728, 0.658, 4.589]], "O": [[5.622, 0.52, 9.247], [3.864, 4.879, 8.635], [7.731, 4.259, 2.865], [9.822, 8.585, 7.655], [8.523, 8.356, 1.551], [5.535, 1.934, 5.423], [7.112, 2.388, 7.886], [3.13, 0.504, 10.468], [1.928, 4.698, 10.195], [0.23, 8.475, 2.074], [2.756, 8.493, 0.658], [6.245, 10.565, 2.889], [9.573, 2.199, 8.955], [9.095, 4.488, 7.829], [0.795, 1.757, 10.273], [3.933, 8.185, 6.604], [0.135, 1.29, 3.8], [3.477, 10.507, 7.987], [0.233, 10.677, 8.693], [10.824, 6.715, 5.704], [8.477, 10.439, 9.002], [4.974, 4.231, 3.823], [10.183, 6.339, 9.595], [3.719, 8.051, 9.072], [6.854, 4.805, 9.245], [1.21, 4.706, 3.831], [1.64, 8.602, 7.527], [7.894, 7.268, 6.156], [8.131, 2.002, 3.826], [4.426, 3.712, 0.111], [1.487, 9.419, 4.536], [3.141, 10.632, 3.2], [3.25, 2.099, 4.053], [3.147, 5.024, 2.157], [9.485, 8.985, 4.768], [8.609, 5.81, 1.024], [5.424, 8.581, 0.165], [0.083, 0.023, 6.034], [10.132, 8.976, 10.403], [1.116, 10.69, 1.308], [6.385, 6.513, 2.311], [7.686, 7.711, 9.497], [4.554, 8.296, 2.726], [8.778, 10.682, 2.846], [0.862, 3.556, 7.72], [9.463, 2.113, 6.536], [5.459, 1.956, 2.383], [8.718, 6.54, 3.639], [9.635, 4.06, 4.821], [2.349, 2.215, 1.453], [6.996, 8.434, 4.161], [9.386, 1.128, 0.744], [0.635, 5.941, 1.467], [2.058, 1.697, 6.456], [2.391, 7.003, 3.289], [7.132, 3.971, 5.394], [7.208, 10.356, 0.651], [4.679, 4.113, 6.43], [5.938, 6.686, 7.53], [5.21, 10.251, 5.52], [3.992, 2.225, 8.575], [2.365, 5.157, 6.391], [7.076, 2.406, 0.216], [10.034, 3.7, 0.086], [4.967, 6.593, 5.102], [6.242, 9.435, 7.671], [4.087, 6.288, 0.055], [7.848, 0.099, 6.013]], "Si": [[9.87, 9.593, 8.898], [1.844, 1.048, 0.503], [8.244, 3.579, 4.239], [7.867, 5.806, 2.422], [4.006, 0.686, 9.143], [5.571, 3.571, 5.192], [3.975, 7.892, 10.682], [8.654, 2.909, 7.714], [10.047, 2.147, 10.563], [3.522, 4.906, 10.256], [1.678, 5.662, 2.628], [8.418, 7.758, 4.67], [3.147, 8.92, 7.827]]}}, "run_times": ["melt and quench on the learned potential PET-MAD-S 1.6 (with VASP's single points, to correct its pressure), 6 runs (99 to 102 atoms): 6,212 to 6,735 s each on 4 vCPUs (AMD EPYC).", "r²SCAN+rVV10 relaxation in VASP, 6 runs (99 to 102 atoms): 261 to 898 s each on 16 vCPUs (AMD EPYC, Intel Xeon).", "r²SCAN response to a field in VASP, 4 runs (99 to 102 atoms): 1,062 to 1,777 s each on 16 vCPUs (AMD EPYC).", "r²SCAN+rVV10 force constants in VASP, 4 runs (99 to 102 atoms): 595 to 859 s each on 16 vCPUs (AMD EPYC, Intel Xeon).", "r²SCAN+rVV10 elastic constants in VASP, 6 runs (99 to 102 atoms): 763 to 1,126 s each on 16 vCPUs (AMD EPYC, Intel Xeon).", "HSE06 levels in VASP, 4 runs (99 to 102 atoms): 181 to 323 s each on 16 vCPUs (AMD EPYC).", "r²SCAN optical spectrum in VASP, 4 runs (99 to 102 atoms): 579 to 737 s each on 16 vCPUs (AMD EPYC)."]}